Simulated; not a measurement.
{"formula": "ZrNi12B6", "space_group": "R-3m", "property": "relaxed structure and formation energy", "method": {"name": "r²SCAN", "program": "dft", "known_error": "On alloys and other crystals with few anions or none in our tests, it missed measured formation enthalpies by 0.05 eV per atom and volumes by 1.5% on average. Its competing phases and elements may have used any of our builds. Put on one zero, their energies agreed within 0.13 meV per atom in nine of ten, but about one magnetic run in fifty ended in another state."}, "notes": ["A learned potential took the relaxation's first steps, and DFT finished it. No distortion of lower symmetry was looked for, except any that an order of spins or orbitals brings, so the crystal may be unstable against one.", "The hull is built from a list of measured and predicted phases of these elements, in the same method. Most of those were relaxed by a learned potential and then loosely by DFT, which in a few left the potential's cell as it was.", "In our tests the cohesive energies of 22 transition metals missed by 0.4 eV per atom on average, and a compound carries its elements' errors in proportion.", "The states at the Fermi level are averaged over about 0.1 eV.", "A label such as Ni1 counts that element's sites, in the structure's order.", "Our list of phases has no other structure of this formula, so none was compared."], "values": {"formation_energy_eV_per_atom": -0.33, "energy_above_hull_meV_per_atom": 50, "cohesive_energy_eV_per_atom": 5.52, "band_gap_eV": 0.0, "states_at_fermi_level_per_eV_per_atom": 0.53, "unenhanced_sommerfeld_coefficient_mJ_per_K2_per_mol_of_atoms": 1.25, "density_g_per_cm3": 7.82, "volume_Å3_per_atom": 9.62, "magnetic_order": "none", "dimensions_of_bonding": 3, "is_polar": false, "nearest_neighbours_Å": {"Ni–B": 2.01, "Zr–Ni": 2.97}, "neighbours": {"Zr": "18 Ni (6 at 2.97 and 12 at 3.19 Å) and 6 B at 3.02 Å", "Ni1": "4 B at 2.01 Å, 7 Ni at 2.41 to 2.56 Å and 2 Zr at 3.19 Å", "Ni2": "3 B (1 at 2.09 and 2 at 2.10 Å), 9 Ni at 2.44 to 2.59 Å and 1 Zr at 2.97 Å [1 more B at 2.73 Å]", "B": "7 Ni (4 at 2.01, 1 at 2.09 and 2 at 2.10 Å) and 1 Zr at 3.02 Å [BNi₇Zr square antiprism]"}, "lowest_mixture_of_other_formulas": [{"formula": "Ni2B", "space_group": "I4/mcm", "share_of_atoms": 0.557, "formation_energy_eV_per_atom": -0.288, "structure_is_from": "the Materials Project"}, {"formula": "Zr2Ni21B6", "space_group": "Fm-3m", "share_of_atoms": 0.359, "formation_energy_eV_per_atom": -0.364, "structure_is_from": "the Materials Project"}, {"formula": "ZrB2", "space_group": "P6/mmm", "share_of_atoms": 0.084, "formation_energy_eV_per_atom": -1.063, "structure_is_from": "the Materials Project"}], "energy_above_that_mixture_meV_per_atom": 50}, "structure": {"cell": {"a": 9.353, "c": 7.24}, "sites": [["Zr", "3a", 0, 0, 0], ["Ni", "18g", 0.371, 0, 0.5], ["Ni", "18h", 0.0875, 0.9125, 0.3603], ["B", "18h", 0.1486, 0.8514, 0.6144]], "relaxed_in": "r²SCAN", "before_relaxation": {"source": "a calculated one from the Alexandria database", "space_group": "R-3m", "cell": {"a": 9.431, "c": 7.317}, "sites": [["Zr", "3a", 0, 0, 0], ["Ni", "18g", 0.3713, 0, 0.5], ["Ni", "18h", 0.0876, 0.9124, 0.3602], ["B", "18h", 0.1484, 0.8516, 0.6141]]}}, "notes_on_the_results": {"notes": ["The formation energy is relative to ω-Zr (lower in r²SCAN than its usual form), ferromagnetic fcc Ni and α-rhombohedral B.", "No lower state came from starting with parallel or opposed spins."]}, "run_times": {"relaxation_and_ground_state": ["The learned potential PET-OMat, first guess at the structure, which DFT may not use (19 atoms): 12 s on 4 vCPUs (AMD EPYC).", "r²SCAN single point, 7 runs (19 atoms): from 8 s (176 k-points, light settings) to 21 s (176 k-points, spin-polarised, light settings) on 4 vCPUs (AMD EPYC), summing to 91 s.", "r²SCAN single point, 5 runs: from 18 s (19 atoms, 540 k-points) to 36 s (19 atoms, 176 k-points, spin-polarised, light settings) on 16 vCPUs (Intel Xeon), summing to 2.0 min.", "r²SCAN relaxation (19 atoms, 208 k-points, 5 steps): 17 s on 16 vCPUs (Intel Xeon).", "r²SCAN single point with band energies (19 atoms, 7×7×7 k-mesh, bands at 164 k-points): 21 s on 16 vCPUs (Intel Xeon).", "Together these used 50 vCPU-minutes."]}}